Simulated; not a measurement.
{"formula": "Ge7Si9", "space_group": "Pm", "property": "Seebeck coefficient against doping and temperature", "of": {"carriers": "electrons"}, "method": {"name": "Boltzmann equation at a constant relaxation time, on r²SCAN's bands with spin–orbit coupling", "program": "The DFT code and BoltzTraP2 26.3.1", "known_error": "In our tests on 18 doped crystals with gaps under 1 eV in r²SCAN, it missed 76 measured coefficients by 24 μV/K in the median, and nine in ten by under 100. Our checks add no k-points between the lines that a note describes, so a value can occasionally be off by several times what they show, above all where many bands cross near an edge, as in a supercell."}, "notes": ["Each mass is that of one parabolic band with as many electrons and the same conductivity or Seebeck coefficient. Those are of the electrons alone, and count the undoped crystal's own among them.", "The values without an axis are for grains of all orientations side by side. In so low a symmetry the axes are the conductivity's principal ones, which are found anew at each doping and temperature.", "While one sign of carrier conducts, the coefficient depends on how the relaxation time changes with energy, and not on its length. The second set of values has scattering in proportion to the density of states, which in doped crystals missed measurements by more, nearly always falling short, and sometimes had the wrong sign.", "Doping only moves the Fermi level in the static crystal's bands, which is crude at 10²¹ per cm³. Phonon drag and polarons are left out, and whether the crystal can be so doped or so heated isn't calculated."], "caution": "Some of these results are doubtful; see the notes after them.", "values": {"net_doping_per_cm3": [1e+18, 1e+19, 1e+20, 1e+21], "seebeck_coefficient_microvolt_per_K": {"300 K": [-466, -274, -112, -43], "600 K": [-559, -378, -196, -77], "900 K": [-146, -414, -257, -108]}, "seebeck_coefficient_with_scattering_by_density_of_states_microvolt_per_K": {"300 K": [-392, -205, -63, -27], "600 K": [-474, -300, -123, -39], "900 K": [-14, -319, -175, -55]}, "seebeck_coefficient_by_axis_microvolt_per_K": {"best conducting": {"300 K": [-452, -260, -106, -47], "600 K": [-549, -366, -187, -84], "900 K": [-99, -405, -266, -119]}, "second": {"300 K": [-469, -276, -113, -40], "600 K": [-559, -382, -201, -74], "900 K": [-158, -416, -246, -102]}, "third": {"300 K": [-486, -291, -119, -42], "600 K": [-573, -388, -202, -73], "900 K": [-193, -422, -258, -102]}}, "conductivity_over_relaxation_time_1e18_per_ohm_m_s": {"300 K": [0.091, 0.91, 8.5, 64], "600 K": [0.084, 0.82, 7.8, 62], "900 K": [0.26, 0.77, 7.1, 60]}, "conductivity_over_relaxation_time_by_axis_1e18_per_ohm_m_s": {"best conducting": {"300 K": [0.11, 1.1, 9.4, 71], "600 K": [0.093, 0.9, 8.2, 69], "900 K": [0.29, 0.81, 7.4, 67]}, "second": {"300 K": [0.089, 0.89, 8.5, 61], "600 K": [0.084, 0.82, 7.9, 59], "900 K": [0.26, 0.81, 7.3, 57]}, "third": {"300 K": [0.072, 0.74, 7.7, 60], "600 K": [0.074, 0.73, 7.2, 58], "900 K": [0.22, 0.71, 6.6, 55]}}, "undoped_seebeck_coefficient_microvolt_per_K": {"300 K": -14, "600 K": -9, "900 K": 2}, "undoped_seebeck_coefficient_with_scattering_by_density_of_states_microvolt_per_K": {"300 K": 406, "600 K": 153, "900 K": 107}, "undoped_seebeck_coefficient_by_axis_microvolt_per_K": {"best conducting": {"300 K": 280, "600 K": 95, "900 K": 50}, "second": {"300 K": -201, "600 K": -54, "900 K": -13}, "third": {"300 K": -295, "600 K": -106, "900 K": -48}}, "undoped_conductivity_over_relaxation_time_1e18_per_ohm_m_s": {"300 K": 1.2e-05, "600 K": 0.016, "900 K": 0.25}, "undoped_conductivity_over_relaxation_time_by_axis_1e18_per_ohm_m_s": {"best conducting": {"300 K": 1.5e-05, "600 K": 0.019, "900 K": 0.29}, "second": {"300 K": 1.2e-05, "600 K": 0.017, "900 K": 0.25}, "third": {"300 K": 7.4e-06, "600 K": 0.013, "900 K": 0.21}}, "undoped_carriers_of_each_sign_per_cm3": {"300 K": 63000000000000.0, "600 K": 9.8e+16, "900 K": 1.6e+18}, "fermi_level_above_the_conduction_band_bottom_eV": {"300 K": [-0.07, 0.0, 0.09, 0.31], "600 K": [-0.2, -0.08, 0.06, 0.3], "900 K": [-0.31, -0.19, 0.0, 0.29]}, "conductivity_mass_in_electron_masses": {"300 K": [0.31, 0.31, 0.33, 0.44], "600 K": [0.34, 0.35, 0.36, 0.45], "900 K": [0.38, 0.38, 0.4, 0.47]}, "seebeck_mass_in_electron_masses": {"300 K": [0.81, 0.82, 0.89, 1.4], "600 K": [0.94, 0.94, 1.0, 1.3], "900 K": [1.1, 1.1, 1.1, 1.3]}, "highest_power_factor_over_relaxation_time_1e10_W_per_m_K2_s": {"300 K": 13, "600 K": 39, "900 K": 72}, "doping_at_that_power_factor_per_cm3": {"300 K": 8e+20, "600 K": 7e+20, "900 K": 7e+20}, "seebeck_coefficient_at_that_power_factor_microvolt_per_K": {"300 K": -51, "600 K": -96, "900 K": -125}, "with_a_coefficient_of_at_least_100_microvolt_per_K": {"highest_power_factor_over_relaxation_time_1e10_W_per_m_K2_s": {"300 K": 11, "600 K": 39}, "doping_at_that_power_factor_per_cm3": {"300 K": 8e+19, "600 K": 6e+20}, "seebeck_coefficient_at_that_power_factor_microvolt_per_K": {"300 K": -125, "600 K": -101}}, "gap_of_these_bands_eV": 0.62}, "structure": {"cell": {"a": 11.069, "b": 3.915, "c": 15.656, "beta": 90}, "sites": [["Ge", "1a", 0, 0, 0], ["Ge", "1a", 0.0033, 0, 0.4967], ["Ge", "1a", 0.0076, 0, 0.2487], ["Ge", "1a", 0.1261, 0, 0.6267], ["Ge", "1a", 0.1308, 0, 0.8733], ["Ge", "1a", 0.4998, 0, 0.4986], ["Ge", "1a", 0.6266, 0, 0.6267], ["Ge", "1a", 0.6306, 0, 0.3724], ["Ge", "1b", 0.253, 0.5, 0.1226], ["Ge", "1b", 0.2568, 0.5, 0.6262], ["Ge", "1b", 0.3813, 0.5, 0.2502], ["Ge", "1b", 0.3837, 0.5, 0.9964], ["Ge", "1b", 0.7574, 0.5, 0.625], ["Ge", "1b", 0.8768, 0.5, 0.2483], ["Si", "1a", 0.1286, 0, 0.1228], ["Si", "1a", 0.1329, 0, 0.3737], ["Si", "1a", 0.5038, 0, 0.7532], ["Si", "1a", 0.5066, 0, 0.2467], ["Si", "1a", 0.5094, 0, 0.9981], ["Si", "1a", 0.6292, 0, 0.123], ["Si", "1a", 0.6314, 0, 0.8745], ["Si", "1a", 1.0005, 0, 0.7511], ["Si", "1b", 0.2536, 0.5, 0.3751], ["Si", "1b", 0.2565, 0.5, 0.8725], ["Si", "1b", 0.3753, 0.5, 0.4983], ["Si", "1b", 0.3824, 0.5, 0.7516], ["Si", "1b", 0.751, 0.5, 0.1225], ["Si", "1b", 0.7534, 0.5, 0.874], ["Si", "1b", 0.7551, 0.5, 0.3749], ["Si", "1b", 0.8739, 0.5, 0.9989], ["Si", "1b", 0.8781, 0.5, 0.4972], ["Si", "1b", 0.8799, 0.5, 0.7521]], "relaxed_in": "r²SCAN", "starting_structure": "a calculated one from the Open Quantum Materials Database"}, "ground_state": {"method": "r²SCAN", "program": "dft", "energy_above_hull_meV_per_atom": 9, "magnetic_order": "none"}, "notes_on_the_results": {"notes": ["The undoped crystal's own electrons and holes change the coefficient by 10 μV/K or more up to 10¹⁸ per cm³ at 600 K and up to 10¹⁹ at 900 K, and the second set's often at heavier doping and lower temperature too. Those values hang on the gap, and on giving electrons and holes the same relaxation time. r²SCAN usually makes a gap too narrow. HSE06 gives these bands a gap of 0.95 eV.", "The bands have a gap of 0.62 eV, against a gap of 0.66 eV without spin–orbit coupling.", "The sums count the calculated bands' states within 1.2 eV of the band edges, with BoltzTraP2's limit on the Fermi function's argument (fd._FD_XMAX) set to 60. For the second set, our script finds the mean squared velocity at each energy in bins of 0.005 meV, on up to eight randomly shifted k-meshes.", "BoltzTraP2 interpolated the bands from 1,294 k-points that symmetry leaves distinct, and misses further points near the edges by about 2 meV. The crystal's lattice planes lie up to 15.7 Å apart, so each k-point near a band edge was put on a line of 16 across the zone, at right angles to those planes. As a check, the sums were repeated with lines of half as many, and with a Fourier series that is smoother from one line to the next, each time with other random shifts. That changes the given tables of Seebeck coefficients and conductivities by 4% or less, with a coefficient's size taken as at least 86 μV/K and at most 500.", "The undoped values hang on the gap, and the coefficient above all on the assumption that electrons and holes have the same relaxation time. At 300 and 600 K the two sets disagree even in its sign, so the bands alone don't settle it. At 300 and 600 K they hold only for a perfect crystal, since a real one's defects can outnumber so few carriers.", "The highest power factor is sought among the dopings of 10¹⁷ to 10²¹ per cm³ that give the coefficient the carriers' own sign, and leave the Fermi level within 0.5 eV of the gap. At 300 and 600 K its coefficient is under 100 μV/K in size, so the carriers' own conduction of heat would leave a poor thermoelectric.", "The remaining notes are on the crystal's structure and ground state.", "At its size, the gap in r²SCAN is typically 20 to 40% too narrow, by our tests, and can be under half the real one."]}, "run_times": {"this_property": ["r²SCAN+SOC single point with band energies, 5 runs (32 atoms, 36 k-points): from 73 s (bands at 21 k-points) to 4.0 min (bands at 131 k-points) on 16 vCPUs, summing to 14 min.", "r²SCAN+SOC single point with band energies, 7 runs (32 atoms, 36 k-points): from 6.5 min (bands at 129 k-points) to 11 min (bands at 128 k-points) on 16 vCPUs (Intel Xeon), summing to 56 min.", "BoltzTraP2, band interpolation and Boltzmann transport, 3 runs (32 atoms, 46 bands): from 62 s (1,294 irreducible k-points) to 78 s (730 irreducible k-points) on 4 vCPUs (AMD EPYC), summing to 3.6 min.", "Together these used 19 vCPU-hours."]}}